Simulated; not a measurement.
{"formula": "Nb3Au", "space_group": "Pm-3n", "property": "a calculation that gave no result", "of": {"calculation": "magnetocrystalline anisotropy", "settings": {"functional": "r2SCAN", "self-consistent": false}}, "method": {"name": "magnetocrystalline anisotropy, for the crystal as relaxed in r²SCAN", "program": "dft"}, "caution": "The crystal's structure or ground state is in some doubt; see the notes after the results.", "structure": {"cell": {"a": 5.218}, "sites": [["Nb", "6c", 0.25, 0, 0.5], ["Au", "2a", 0, 0, 0]], "relaxed_in": "r²SCAN", "starting_structure": "a measured one from the Crystallography Open Database"}, "ground_state": {"method": "r²SCAN", "program": "dft", "energy_above_hull_meV_per_atom": 6, "magnetic_order": "ferromagnetic", "kind_of_order_is_decided_in_this_method": false}, "notes_on_the_results": {"notes": ["No orbital moments are given, since the spins' response to spin–orbit coupling could not be solved. By its cubic symmetry the crystal has no anisotropy of second order.", "The remaining notes are on the crystal's structure and ground state.", "The magnetic order is undecided, since the lowest states are too close to rank with confidence. DFT often gives a metal weak moments that the real one lacks, so this one's may not be real."]}, "run_times": {"this_calculation": ["r²SCAN single point with force-theorem magnetic anisotropy, stopped by an error (8 atoms, 256 k-points, spin-polarised): 9 s on 16 vCPUs (AMD EPYC)."]}}